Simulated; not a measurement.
{"material": "amorphous Hf₉₁Ti₉ oxide", "family": "amorphous high-κ oxides", "design": {"base": "Hf", "second": "Ti", "second_percent": 9, "third": null, "third_percent": 0, "fourth": null, "fourth_percent": 0, "nitrogen": 0}, "nominal_atomic_percent": {"Hf": 30.33, "O": 66.67, "Ti": 3.0}, "method": "One cell of this glass, which learned potentials quenched from the melt and DFT then relaxed. One cell's values scatter about the glass's. Springs kept the hot anions from pairing. So fast a quench leaves more disorder than a real glass has, and the composition may really crystallise or unmix. VASP then calculated the cells in r²SCAN+rVV10 at one k-point, without spin. A cell counts as relaxed if no force is over 0.15 eV/Å. A learned potential proposes how the ions follow a strain or a field, and directions in which it slides are pinned. That can leave one cell's modulus a fifth too high. The moduli are Voigt's averages, an upper bound. Neighbours are counted within 1.32 times the cation's usual distance to its three nearest anions, and their means are over the cations. The mean bond length averages each kind of bond's median. The formation energy is from the elements' crystals and molecules, whose runs had their own cutoff and k-meshes, with no correction. The electrons' responses are plain r²SCAN's. The spectrum is of independent electrons on a finer mesh, with the empty bands raised by HSE06's shift. Tauc's line is fitted where α is 30,000 to 200,000 per cm, and no gap is given where it ends well below the cells' lowest transitions. The index is at 633 nm, from ε∞ in a finite field, with that spectrum's dispersion.", "check_against_measurements": {"summary": "Against measurements on dense films and bulk glasses of oxides and oxynitrides, this method's mean error, and its root-mean-square error in a change, were: density 1% low and 5% (45 cases); Young's modulus 18% low and 21% (29 cases); index 1% high and 3% (34 cases); dielectric constant κ 3% low and 37% (76 cases); Tauc gap 13% low and 23% (31 cases, and 1 with no value). Over amorphous materials of all sorts, they were 1% high and 2% for 50 bond lengths, and 1% high and 13% for 53 coordination numbers. No formation energy or thermal conductivity was compared.", "properties": {"density": {"bar": "met", "least_change_taken_as_resolved": "12%"}, "Young's modulus": {"bar": "missed, with an error in a change of 21% (23% among films), against a bar of 11% and 64% for predicting no change", "least_change_taken_as_resolved": "26%"}, "refractive index": {"bar": "missed, with an error in a change of 4.1% among films, against a bar of 3.5% and 19% for predicting no change", "least_change_taken_as_resolved": "7%"}, "dielectric constant κ": {"bar": "missed, with an error in a change of 37% (45% among films), against a bar of 15% and 90% for predicting no change", "least_change_taken_as_resolved": "57%"}, "Tauc gap": {"bar": "missed, with an error in a change of 23%, against a bar of 9% and 39% for predicting no change", "least_change_taken_as_resolved": "26%"}, "mean bond length": {"bar": "missed, with an error in a change of 2.7% among films, against a bar of 2% and 22% for predicting no change", "least_change_taken_as_resolved": "4%"}, "mean coordination number": {"bar": "missed, with an error in a change of 13% (15% among films), against a bar of 10% and 69% for predicting no change", "least_change_taken_as_resolved": "17%"}}}, "atoms_in_the_cell": {"Hf": 30, "O": 66, "Ti": 3}, "density_g_per_cm3": 8.874, "youngs_modulus_gpa": 130.495, "mean_coordination": 6.242, "mean_bond_length_angstrom": 2.082, "formation_energy_ev_per_atom": -3.678, "bulk_modulus_gpa": 121.114, "shear_modulus_gpa": 49.414, "failures": [], "structure_from_the_learned_potential": {"cubic_cell_side_angstrom": 10.722, "positions_angstrom": {"Hf": [[3.787, 9.564, 4.142], [2.221, 1.599, 1.926], [1.152, 1.438, 8.539], [6.553, 0.413, 10.29], [9.831, 0.922, 3.49], [4.273, 9.046, 1.073], [10.222, 3.745, 5.782], [4.548, 6.284, 3.64], [0.221, 3.444, 0.29], [2.069, 4.729, 7.827], [5.19, 2.487, 2.618], [7.774, 4.021, 8.778], [6.378, 9.77, 7.365], [6.449, 4.154, 5.047], [8.928, 1.152, 7.31], [10.306, 9.821, 10.158], [10.327, 7.031, 7.508], [5.355, 2.38, 7.654], [4.705, 4.415, 0.069], [4.691, 7.141, 6.8], [1.276, 5.389, 2.707], [3.036, 2.146, 5.587], [6.974, 5.984, 1.492], [8.99, 6.042, 3.864], [3.52, 10.141, 8.912], [0.95, 8.637, 2.406], [8.389, 8.964, 5.077], [7.637, 7.389, 9.275], [8.023, 9.35, 1.798], [1.983, 6.82, 10.489]], "O": [[3.105, 5.137, 9.909], [4.0, 7.805, 5.079], [5.296, 5.705, 5.553], [9.43, 1.872, 5.229], [5.004, 4.178, 3.565], [3.689, 3.54, 7.214], [6.182, 9.726, 1.19], [1.017, 3.437, 9.128], [5.652, 3.375, 9.406], [6.655, 3.851, 7.083], [1.027, 0.952, 3.376], [2.882, 10.094, 2.135], [6.805, 1.659, 1.187], [0.761, 8.429, 0.326], [4.921, 6.085, 1.415], [3.287, 2.228, 3.572], [8.454, 10.413, 0.1], [2.353, 7.181, 1.828], [2.787, 5.476, 3.89], [10.101, 9.921, 1.901], [10.615, 4.676, 4.011], [8.884, 3.524, 10.515], [7.021, 2.452, 3.762], [6.586, 7.6, 7.485], [6.351, 3.993, 1.382], [8.634, 4.907, 2.065], [1.837, 8.962, 4.199], [7.952, 10.619, 3.569], [9.582, 2.254, 1.982], [3.196, 6.304, 7.569], [9.503, 8.322, 9.054], [7.517, 1.762, 8.841], [6.342, 9.548, 5.275], [2.849, 0.131, 5.519], [4.384, 9.119, 7.4], [6.739, 9.277, 9.317], [8.247, 7.971, 3.279], [1.382, 3.048, 6.333], [9.186, 7.219, 5.649], [0.368, 0.616, 6.812], [10.685, 7.009, 2.997], [6.721, 5.647, 10.035], [8.711, 5.867, 8.341], [3.49, 8.273, 10.097], [1.351, 3.421, 2.006], [6.933, 1.039, 6.491], [1.146, 1.575, 0.169], [4.785, 8.27, 2.855], [0.789, 8.552, 6.812], [5.38, 0.487, 8.471], [7.879, 7.617, 0.642], [9.976, 0.793, 9.027], [5.133, 0.468, 3.535], [10.154, 9.877, 4.694], [4.355, 0.042, 10.644], [0.718, 5.379, 0.647], [8.405, 4.615, 5.21], [0.937, 6.415, 8.866], [3.928, 2.777, 1.042], [1.521, 10.253, 9.258], [6.813, 5.932, 3.544], [8.456, 9.826, 6.956], [9.299, 3.192, 7.552], [5.1, 2.276, 5.539], [3.061, 1.2, 7.919], [0.415, 5.356, 6.688]], "Ti": [[1.018, 9.907, 5.732], [6.548, 0.806, 4.631], [8.062, 3.085, 1.411]]}}, "structure_relaxed_by_dft": {"cubic_cell_side_angstrom": 10.704, "positions_angstrom": {"Hf": [[3.786, 9.549, 4.143], [2.224, 1.589, 1.91], [1.155, 1.458, 8.495], [6.54, 0.414, 10.28], [9.815, 0.908, 3.478], [4.271, 9.011, 1.075], [10.204, 3.735, 5.778], [4.538, 6.275, 3.645], [0.21, 3.439, 0.293], [2.057, 4.725, 7.818], [5.175, 2.495, 2.619], [7.761, 4.003, 8.761], [6.362, 9.757, 7.366], [6.451, 4.162, 5.048], [8.908, 1.15, 7.287], [10.292, 9.826, 10.126], [10.301, 7.019, 7.485], [5.315, 2.367, 7.639], [4.714, 4.421, 0.061], [4.677, 7.14, 6.789], [1.268, 5.38, 2.695], [3.018, 2.142, 5.577], [6.969, 5.98, 1.503], [8.991, 6.037, 3.864], [3.511, 10.119, 8.9], [0.96, 8.629, 2.392], [8.365, 8.95, 5.061], [7.627, 7.37, 9.261], [8.019, 9.327, 1.79], [1.973, 6.81, 10.457]], "O": [[3.093, 5.121, 9.909], [3.968, 7.779, 5.072], [5.292, 5.703, 5.555], [9.413, 1.862, 5.221], [4.999, 4.176, 3.575], [3.68, 3.554, 7.158], [6.176, 9.708, 1.2], [1.027, 3.444, 9.125], [5.644, 3.36, 9.379], [6.65, 3.81, 7.064], [1.033, 0.962, 3.381], [2.876, 10.072, 2.13], [6.797, 1.663, 1.188], [0.759, 8.431, 0.316], [4.916, 6.091, 1.415], [3.287, 2.216, 3.555], [8.445, 10.401, 0.096], [2.359, 7.171, 1.814], [2.778, 5.453, 3.886], [10.083, 9.916, 1.921], [10.608, 4.659, 4.008], [8.862, 3.513, 10.497], [7.01, 2.451, 3.766], [6.576, 7.594, 7.473], [6.34, 3.992, 1.388], [8.633, 4.902, 2.059], [1.84, 8.944, 4.187], [7.931, 10.593, 3.564], [9.579, 2.259, 1.98], [3.213, 6.294, 7.61], [9.481, 8.319, 9.018], [7.511, 1.733, 8.83], [6.307, 9.535, 5.266], [2.844, 0.126, 5.508], [4.371, 9.116, 7.375], [6.729, 9.259, 9.312], [8.226, 7.942, 3.268], [1.356, 3.004, 6.381], [9.172, 7.21, 5.637], [0.36, 0.602, 6.783], [10.674, 7.004, 2.994], [6.694, 5.633, 10.025], [8.691, 5.85, 8.322], [3.482, 8.265, 10.066], [1.356, 3.414, 1.991], [6.907, 1.033, 6.492], [1.132, 1.562, 0.161], [4.785, 8.257, 2.865], [0.804, 8.532, 6.801], [5.364, 0.481, 8.472], [7.871, 7.604, 0.633], [9.97, 0.804, 8.994], [5.124, 0.469, 3.518], [10.133, 9.848, 4.677], [4.344, 0.037, 10.637], [0.7, 5.379, 0.64], [8.403, 4.619, 5.219], [0.925, 6.408, 8.84], [3.928, 2.779, 1.035], [1.52, 10.253, 9.218], [6.808, 5.913, 3.55], [8.439, 9.81, 6.93], [9.286, 3.186, 7.549], [5.077, 2.232, 5.523], [3.078, 1.216, 7.883], [0.42, 5.348, 6.666]], "Ti": [[1.018, 9.886, 5.713], [6.52, 0.806, 4.629], [8.048, 3.077, 1.417]]}}, "run_times": ["melt and quench on the learned potential PET-MAD-S 1.6 (with VASP's single points, to correct its pressure), 6 runs (99 atoms): 3,977 to 16,218 s each on 4 vCPUs (AMD EPYC, Intel Xeon).", "r²SCAN+rVV10 relaxation in VASP, 6 runs (99 atoms): 552 to 1,686 s each on 16 vCPUs (AMD EPYC).", "r²SCAN response to a field in VASP, 4 runs (99 atoms): 1,567 to 1,959 s each on 16 vCPUs (AMD EPYC, Intel Xeon).", "r²SCAN+rVV10 force constants in VASP, 4 runs (99 atoms): 880 to 2,991 s each on 16 vCPUs (AMD EPYC).", "r²SCAN+rVV10 elastic constants in VASP, 6 runs (99 atoms): 1,324 to 3,676 s each on 16 vCPUs (AMD EPYC).", "HSE06 levels in VASP, 4 runs (99 atoms): 252 to 364 s each on 16 vCPUs (AMD EPYC).", "r²SCAN optical spectrum in VASP, 4 runs (99 atoms): 450 to 856 s each on 16 vCPUs (AMD EPYC, Intel Xeon)."]}